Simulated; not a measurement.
{"formula": "RbAuCl2", "space_group": "P6_3/mmc", "property": "spin–orbit splittings at the band edges", "method": {"name": "r²SCAN with spin–orbit coupling", "program": "dft", "known_error": "In our tests on 11 semiconductors with no atom heavier than tellurium, r²SCAN's split-off energies were typically 5% under the measured ones (in Carrier and Wei, arXiv:cond-mat/0403409), while its gaps are usually too narrow, and its spin splittings have had only one test against measurement (Sakano et al., arXiv:1205.3005)."}, "notes": ["The bands, and so the gap, were made self-consistent with spin–orbit coupling, with no atom moved.", "The crystal has an inversion, which with time reversal keeps every level twofold, so no band's spins are split.", "The remaining notes are on the crystal's structure and ground state.", "In our tests on compounds of Rh, Ir, Pd, Pt or Au with oxygen or a halogen, the gap in r²SCAN+rVV10 was typically 30 to 50% narrower than HSE06's, which may itself be too wide.", "With spin–orbit coupling a gap in r²SCAN+rVV10 is usually too narrow, so it needn't be nearer the real one than the gap without."], "values": {"r²SCAN_gap_without_the_coupling_eV": 3.99, "r²SCAN_gap_with_the_coupling_eV": 3.71, "valence_top_at": "Γ", "conduction_bottom_at": "Γ", "valence_spin_splitting_meV": 0, "valence_spin_splitting_coefficient_α_eV_Å": 0, "conduction_spin_splitting_meV": 0, "conduction_spin_splitting_coefficient_α_eV_Å": 0}, "structure": {"cell": {"a": 5.132, "c": 14.436}, "sites": [["Rb", "2a", 0, 0, 0], ["Au", "2c", "1/3", "2/3", 0.25], ["Cl", "4f", "1/3", "2/3", 0.0929]], "relaxed_in": "r²SCAN+rVV10", "starting_structure": "a calculated one from the Alexandria database"}, "ground_state": {"method": "r²SCAN+rVV10", "program": "dft", "energy_above_hull_meV_per_atom": 137, "magnetic_order": "none"}, "notes_on_the_results": {"notes": ["Without the coupling, neither edge is a threefold level that lies clear of the other bands, so no split-off energy is given."]}, "run_times": {"this_property": ["r²SCAN single point, 2 runs (8 atoms): 5 s (50 k-points) and 7 s (192 k-points) on 4 vCPUs (Intel Xeon).", "r²SCAN single point with band energies, 2 runs (8 atoms, 50 k-points): 11 s (bands at 38 k-points) and 11 s (bands at 12 k-points) on 4 vCPUs (Intel Xeon).", "r²SCAN+SOC single point with band energies (8 atoms, 50 k-points, with a search for the band edges over many further k-points): 8 s on 16 vCPUs (Intel Xeon).", "Together these used 4.4 vCPU-minutes."]}}